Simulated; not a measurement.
{"what": "The passage of one H atom through monolayer 1H-WS₂ with two S vacancies, one in each face and as close as they can be.", "series": ["Non-metal atoms through monolayer 1H-WS₂ with two S vacancies, one in each face and as close as they can be (the atom changes)", "H atoms through openings in monolayer 1H-WS₂ (the opening changes)", "H atoms through sheets with two chalcogen vacancies, one in each face and as close as they can be (the sheet changes)"], "method": "Plane-wave PAW DFT in VASP 6.6.1, with Gaussian smearing of 0.01 eV, and a correction of the energy for the cell's dipole. Structures, and every value that names no other method, are from r²SCAN+rVV10 on Γ alone, at its own lattice constant. Structures, paths and vibrations are on quicker settings (450 eV, coarser grids and softer datasets), and the values under energies are single points at 500 eV. At each minimum and top the next lower total moment was tried too. So was the next higher, if the free guest and the empty sheet have that much, if moments were opposed, or if the gap for turning a spin was under 1.2 eV. Where a low-lying state had two or more unpaired electrons on separate atoms, one start with those opposed was tried as well. The values of HSE06+D3(BJ), rev-vdW-DF2, RPBE+D3(0) are single points at those structures, from r²SCAN+rVV10's lowest spin state and any of another total within 0.4 eV, and not their own minima or saddles. D3 is added by the library dftd3, with no three-body term. Each value under energies includes the change that r²SCAN+rVV10 gave on a shifted 2×2 k-mesh. The periodic cell is neutral, with one guest, and the sheet free-standing, with no substrate or field. Spin is collinear, with no spin–orbit coupling. Energies are static, with no zero-point or thermal terms, except where they say so.", "search": "The learned potential PET-MAD-S 1.6 proposed the structures: it dropped the atom on up to ten spots of each face (or of one, where they're alike) and put it at 16 random places in the sheet, all within 2.4 Å of the defect's middle, and relaxed 2 ways through, of which 1 had its minima relaxed in DFT. The minima and tops given here were then relaxed in r²SCAN+rVV10, with every atom free and the cell fixed, by our own optimiser. A hop's images were roughly relaxed across it, each with a spring to its proposed place, and its saddle was then converged with no spring. A saddle's order was tested only in the guest's own vibrations. The atom was also dropped into the widest channel in r²SCAN+rVV10 itself, and straight over the potential's best landing if that lay within the sheet and no other drop had reached it. The path is the lowest over all those hops, which may be joined through copies by symmetry. Hops that looked far lower than the highest weren't climbed. No path was tried on which the atom stays behind in place of one of the sheet's, or carries one away, so a lower route may exist.", "lab_check": "This kind missed its only measured barrier: r²SCAN+rVV10 gives 4.2 eV for H through flat graphene, four times the 1.0 eV that one lab infers for it (Sun et al., arXiv:1912.09220), perhaps of another process. H's binding to graphene is within 3% of a value inferred from its lifetime on graphite, and Si's bond in graphene's vacancy within 4% of its imaged length. Six of seven observed sites or moments are right. The exception is H on h-BN, which is seen on B in a thin film, and here rests unbonded. Nothing is checked for the chalcogenides, or for a barrier at a defect.", "known_errors": "The search can miss a lower path or minimum. Two random cases that were searched again, harder and from another seed, gave the same within 1 meV, which is too few to say how often. The cell's size is still untested for atoms. The other functionals are at the main one's lattice constant, so part of their spread is strain. In graphene and h-BN, RPBE gains about 0.8 eV for each Å by which the sheet's bonds lengthen in all, which can be most of a low barrier, and rev-vdW-DF2 a third of that. ", "definitions": "A minimum counts if the guest has pulled none of the sheet's atoms from its place and lies within 3.2 Å of the defect's axis, or else only where no other was found. A landing is the lowest such one that an atom dropped from that side relaxed into, which can lie within the sheet, or any lower one on the paths at over 2.1 Å from the middle on that side, if the way from there has the same top. A barrier is the path's top over that landing, so it leaves out the energy to get away again afterwards. The binding energy is the free atom's and the empty sheet's, less that of the deepest minimum that counts, which needn't lie on the path. A height is over the sheet's middle plane, as that lies about the atom.", "empty_sheet": {"cell": "W27S52", "lattice_constant_A": 3.175, "faces_are_alike": true, "widest_straight_channel_radius_to_the_nuclei_A": 1.74, "cell_moment_muB": 0, "gap_between_the_cells_levels_at_Γ_eV": {"r²SCAN+rVV10": 1.37, "HSE06+D3(BJ)": 1.82}, "about": "It was relaxed from the lowest form that an earlier search, in our DFT code, had found from starts near the plain cut. One whose atoms have hopped to other sites could be lower.", "largest_move_as_the_opening_relaxed_A": 0.2}, "free_atom_moment_muB": {"r²SCAN+rVV10": 1.0, "HSE06+D3(BJ)": 1.0, "rev-vdW-DF2": 1.0, "RPBE+D3(0)": 1.0}, "outcome": "In r²SCAN+rVV10 the top lies 1.9 eV under the free atom, so the barrier and any rate are only those of moving between two bound sites, and not of getting free. In r²SCAN+rVV10 the opening holds the atom 2.1 eV more tightly than the perfect sheet's face does, so getting away costs more than passing.", "energies": {"barrier_from_above_eV": {"r²SCAN+rVV10": 0.58, "HSE06+D3(BJ)": 0.58, "rev-vdW-DF2": 0.56, "RPBE+D3(0)": 0.59}, "binding_energy_eV": {"r²SCAN+rVV10": 2.52, "HSE06+D3(BJ)": 2.6, "rev-vdW-DF2": 2.51, "RPBE+D3(0)": 2.37}, "top_over_the_free_atom_eV": {"r²SCAN+rVV10": -1.95, "HSE06+D3(BJ)": -2.02, "rev-vdW-DF2": -1.95, "RPBE+D3(0)": -1.78}, "deepest_minimum_over_half_a_molecule_of_H₂_eV": {"r²SCAN+rVV10": -0.2, "HSE06+D3(BJ)": -0.34, "rev-vdW-DF2": -0.09, "RPBE+D3(0)": -0.09}, "top_over_half_a_molecule_of_H₂_eV": {"r²SCAN+rVV10": 0.38, "HSE06+D3(BJ)": 0.24, "rev-vdW-DF2": 0.47, "RPBE+D3(0)": 0.5}, "deepest_minimum_over_an_adatom_on_the_perfect_sheet_eV": {"r²SCAN+rVV10": -2.06, "HSE06+D3(BJ)": -2.2, "rev-vdW-DF2": -1.97, "RPBE+D3(0)": -1.92}, "top_over_an_adatom_on_the_perfect_sheet_eV": {"r²SCAN+rVV10": -1.49, "HSE06+D3(BJ)": -1.62, "rev-vdW-DF2": -1.41, "RPBE+D3(0)": -1.32}}, "agreement": {"barrier_from_above": "The 4 functionals span 0.030 eV (5% of r²SCAN+rVV10's value), and agree on the sign.", "binding_energy": "The 4 functionals span 0.23 eV (9% of r²SCAN+rVV10's value), and agree on the sign.", "top_over_the_free_atom": "The 4 functionals span 0.24 eV (12% of r²SCAN+rVV10's value), and agree on the sign."}, "the_guest's_vibrations_per_cm": {"about": "Harmonic, and negative where imaginary. The sheet is held still, so the top's lowest, which is taken as the one along the path, can be real. Those under about 100, or 200 for H, are within the noise.", "at_the_landing_from_above": [816, 1000, 1211], "at_the_top": [-836, 1769, 1943]}, "what_zero_point_energy_would_add_to_the_barrier_eV": 0.04, "rates": {"about": "Passages a second of an atom at the upper landing, by harmonic transition-state theory with no tunnelling: the prefactor times exp(−barrier/kT). The prefactor has only the guest's own vibrations and zero-point energy, with the sheet held still and soft or imaginary modes taken as at least 50 cm⁻¹, so it's rough, by a factor of ten or more. It leaves out getting away on the far side, and the atom's leaving, pairing or etching the sheet by easier ways.", "at_25_C": {"log10_of_the_prefactor_per_s": 12.1, "log10_of_the_rate_per_s": {"r²SCAN+rVV10": 2.3, "HSE06+D3(BJ)": 2.3, "rev-vdW-DF2": 2.6, "RPBE+D3(0)": 2.1}, "spread_in_decades": 0.5}, "at_400_C": {"log10_of_the_prefactor_per_s": 12.7, "log10_of_the_rate_per_s": {"r²SCAN+rVV10": 8.3, "HSE06+D3(BJ)": 8.3, "rev-vdW-DF2": 8.5, "RPBE+D3(0)": 8.3}, "spread_in_decades": 0.2}}, "landing_from_above": {"height_A": 1.01, "nearest_neighbours_A": {"W": [1.93, 1.98, 1.99]}, "moment_in_the_guest's_paw_sphere_muB": 0.0, "guest_bader_charge_e": -0.44, "largest_move_of_a_sheet_atom_A": 0.11, "cell_moment_muB": {"r²SCAN+rVV10": 1.0, "HSE06+D3(BJ)": 1.0, "rev-vdW-DF2": 1.0, "RPBE+D3(0)": 1.0}, "gap_between_the_cells_levels_at_Γ_eV": {"r²SCAN+rVV10": 0.49, "HSE06+D3(BJ)": 0.95}}, "top_of_the_path": {"height_A": 0.0, "nearest_neighbours_A": {"W": [1.78, 1.79, 1.79]}, "moment_in_the_guest's_paw_sphere_muB": 0.0, "guest_bader_charge_e": -0.69, "largest_move_of_a_sheet_atom_A": 0.22, "cell_moment_muB": {"r²SCAN+rVV10": 1.0, "HSE06+D3(BJ)": 1.0, "rev-vdW-DF2": 1.0, "RPBE+D3(0)": 1.0}, "gap_between_the_cells_levels_at_Γ_eV": {"r²SCAN+rVV10": 0.46, "HSE06+D3(BJ)": 0.91}, "energy_of_deforming_the_sheet_alone_eV": 0.6}, "path": {"about": "From above to below, in r²SCAN+rVV10 on the quicker settings and the coarser mesh. Energies count from the landing from above, and the images' include the smearing's entropy. Images are only roughly relaxed, on springs, and can lie a few per cent over a saddle. Of two humps in a hop that mirror each other only one was climbed.", "steps": [{"minimum_eV": 0.0, "height_A": 1.01, "nearest_neighbours_A": {"W": [1.93, 1.98, 1.99]}}, {"hop": "climbed", "top_eV": 0.56, "images_height_A": [1.01, 0.5, -0.0, -0.5, -1.01], "images_eV": [0.0, 0.3, 0.56, 0.3, 0.0], "images_cell_moment_muB": [1.0, 1.0, 1.0, 1.0, 1.0]}, {"minimum_eV": 0.0, "height_A": -1.01, "nearest_neighbours_A": {"W": [1.93, 1.98, 1.99]}}], "crosses_this_far_from_the_axis_A": 0.1}, "structures": {"about": "Cartesian positions in Å, from r²SCAN+rVV10, of the guest and then of 24 of the sheet's atoms about its way.", "cell": [[14.286, 8.248, 0.0], [-14.286, 8.248, 0.0], [0.0, 0.0, 17.0]], "empty": ["W 3.12 -1.80 0.00", "W 1.42 0.82 0.00", "S 3.06 0.02 1.55", "S 3.06 0.02 -1.55", "W 4.72 0.92 0.00", "W -1.42 0.82 0.00", "W -3.15 3.63 0.00", "S -1.54 2.64 1.55", "S -1.54 2.64 -1.55", "W 0.00 3.61 0.00", "S 1.54 2.64 1.55", "S 1.54 2.64 -1.55", "W 3.15 3.63 0.00", "W -1.56 -4.54 0.00", "W -3.12 -1.80 0.00", "S -1.51 -2.66 1.55", "S -1.51 -2.66 -1.55", "W 1.56 -4.54 0.00", "W 0.00 -1.64 0.00", "S 1.51 -2.66 1.55", "S 1.51 -2.66 -1.55", "W -4.72 0.92 0.00", "S -3.06 0.02 1.55", "S -3.06 0.02 -1.55"], "landing_from_above": ["H -0.01 -0.01 1.02", "W 3.14 -1.83 0.01", "W 1.43 0.80 0.03", "S 3.08 0.00 1.57", "S 3.05 0.00 -1.55", "W 4.71 0.91 0.01", "W -1.46 0.92 0.00", "W -3.16 3.65 0.00", "S -1.57 2.70 1.57", "S -1.56 2.69 -1.57", "W -0.02 3.62 0.01", "S 1.54 2.66 1.56", "S 1.53 2.64 -1.54", "W 3.14 3.62 0.01", "W -1.56 -4.55 0.00", "W -3.12 -1.80 0.00", "S -1.50 -2.68 1.55", "S -1.51 -2.66 -1.55", "W 1.58 -4.56 0.00", "W 0.08 -1.71 0.00", "S 1.55 -2.71 1.57", "S 1.55 -2.70 -1.57", "W -4.72 0.92 0.00", "S -3.08 0.04 1.55", "S -3.07 0.02 -1.55"], "top_of_the_path": ["H -0.06 0.04 0.00", "W 3.16 -1.83 0.00", "W 1.56 0.78 0.00", "S 3.13 -0.01 1.58", "S 3.13 -0.01 -1.58", "W 4.74 0.91 0.00", "W -1.60 0.93 0.00", "W -3.18 3.66 0.00", "S -1.59 2.71 1.57", "S -1.59 2.71 -1.57", "W -0.02 3.61 0.00", "S 1.55 2.64 1.55", "S 1.54 2.64 -1.55", "W 3.15 3.62 0.00", "W -1.56 -4.54 0.00", "W -3.13 -1.78 0.00", "S -1.51 -2.66 1.55", "S -1.51 -2.66 -1.55", "W 1.58 -4.56 0.00", "W 0.11 -1.74 0.00", "S 1.57 -2.70 1.58", "S 1.57 -2.70 -1.58", "W -4.76 0.92 0.00", "S -3.14 0.02 1.57", "S -3.14 0.03 -1.57"]}, "run_times": ["r²SCAN+rVV10 relaxations of the perfect sheet's unit in VASP, at eight lattice constants (3 atoms): 508 s on 32 vCPUs (AMD EPYC).", "r²SCAN+rVV10 relaxation in VASP, with any trials of other spin states, 6 runs (79 to 80 atoms): 313 to 4,453 s each on 32 vCPUs (AMD EPYC).", "a search for resting places and paths, by the learned potential PET-MAD-S 1.6 (80 atoms): 279 s on 8 vCPUs (AMD EPYC).", "r²SCAN+rVV10 relaxation of one image across its path, in VASP, 6 runs (80 atoms): 1,059 to 2,602 s each on 16 vCPUs (AMD EPYC, Intel Xeon).", "r²SCAN+rVV10 search for a saddle in VASP, with the guest's vibrations and any trials of other spin states there, 2 runs (80 atoms): 1,387 to 3,362 s each on 32 vCPUs (AMD EPYC, Intel Xeon).", "single points in VASP, with any trials of other spin states, by r²SCAN+rVV10, rev-vdW-DF2, RPBE+D3(0), 3 runs (79 to 80 atoms): 3,102 to 9,392 s each on 16 vCPUs (AMD EPYC, Intel Xeon).", "single points in VASP, with any trials of other spin states, by r²SCAN+rVV10, HSE06+D3(BJ), 3 runs (79 to 80 atoms): 2,328 to 5,306 s each on 32 vCPUs (AMD EPYC, Intel Xeon).", "single points in VASP, with any trials of other spin states, by r²SCAN+rVV10 (79 atoms): 3,406 s on 16 vCPUs (Intel Xeon).", "the guest's vibrations by finite differences, in r²SCAN+rVV10, in VASP (80 atoms): 2,577 s on 16 vCPUs (AMD EPYC).", "single points in VASP, with any trials of other spin states, by r²SCAN+rVV10, rev-vdW-DF2, RPBE+D3(0), 2 runs (1 to 2 atoms): 234 to 412 s each on 8 vCPUs (AMD EPYC).", "single points in VASP, with any trials of other spin states, by r²SCAN+rVV10, HSE06+D3(BJ), 2 runs (1 to 2 atoms): 165 to 475 s each on 8 vCPUs (AMD EPYC, Intel Xeon).", "single points in VASP, with any trials of other spin states, by r²SCAN+rVV10 (1 atoms): 94 s on 8 vCPUs (AMD EPYC).", "r²SCAN+rVV10 relaxation in VASP, with any trials of other spin states (2 atoms): 126 s on 8 vCPUs (AMD EPYC)."]}